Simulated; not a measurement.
{"formula": "MgMoTeO6", "space_group": "P2_12_12", "property": "point defect", "of": {"defect": "Al on Mg's site"}, "method": {"name": "HSE06 supercell at one k-point, with the atoms held where r²SCAN+rVV10 left them after a search in PBEsol, and corrected for its size", "program": "VASP 6.6.1, with our DFT code for the band gap and the permittivities, and pydefect 0.10.1 for the correction", "known_error": "Twenty donors' levels were 0.13 eV from measured ones on average, but the eight deeper than 0.1 eV were 0.3 off and the worst 1.2."}, "notes": ["Charges from +1 to −1 were calculated, in a supercell of 72 atoms whose images lie 10.3 Å apart. There, at one mean-value k-point, away from Γ, VASP relaxed ten defect structures with PBEsol, and then, with r²SCAN+rVV10, the best at each charge that the defect held. A relaxation stops, often at its first step in the second functional, once it is predicted to gain under 4 meV more in the first or 8 meV in the second, and that gain is counted. One that runs out of steps may have up to 50 meV left. The size correction (after Kumagai and Oba) uses a static permittivity of 6 to 21 by axis.", "Only the nearest neighbours are listed, so longer bonds may be left out.", "In such a compound of Mo, HSE06's gap may be too wide as well as too narrow, and the levels' depths err with it.", "The remaining notes are on the crystal's structure and ground state.", "In a wide-gap oxide of Ti, V, Nb, Ta, Mo or W, the gap in r²SCAN+rVV10 is typically 0 to 15% below the measured edge of absorption, by our tests."], "caution": "Some of these results are doubtful; see the notes after them.", "structure": {"cell": {"a": 5.02, "b": 5.255, "c": 8.816}, "sites": [["Mg", "2a", 0, 0, 0.0317], ["Mo", "2b", 0, 0.5, 0.6889], ["Te", "2b", 0, 0.5, 0.2465], ["O", "4c", 0.1492, 0.2831, 0.5721], ["O", "4c", 0.2233, 0.671, 0.1065], ["O", "4c", 0.2346, 0.1733, 0.2068]], "relaxed_in": "r²SCAN+rVV10", "starting_structure": "a measured one from the Crystallography Open Database"}, "values": {"host_band_gap_eV": 4.19, "stable_charges": [1, 0], "further_charges_may_be_stable": true, "transition_levels": [{"charges": "+1/0", "above_valence_band_eV": null, "below_conduction_band_eV": null}]}, "ground_state": {"method": "r²SCAN+rVV10", "program": "our DFT code", "energy_above_hull_meV_per_atom": 11, "magnetic_order": "none"}, "notes_on_the_results": {"notes": ["VASP then ran HSE06 on two of the defect's structures and on the perfect cell, with the atoms held. Those are the states that were stable in r²SCAN or might become so, and the hybrid hasn't tested any other charge. The valence-band top is the perfect cell's highest level, moved by r²SCAN's step from its k-point to the true top, and the gap of 4.2 eV is HSE06's by our DFT code. These values leave out spin–orbit coupling, which narrows the ground state's gap by 0.03 eV.", "As the Fermi level rises through the gap, the defect's charge goes from +1 to 0. (+1/0) isn't settled: at a charge of 0, the study in r²SCAN, with self-interaction taken out, traps its electron, and the hybrid binds it less than that study does, and by under 0.6 eV if at all, on a structure from that study. It isn't known whether the defect can turn negative.", "Counting from the valence-band top, the study from r²SCAN+rVV10's energies, in the same gap, has (+1/0) at 3.18 eV. That study's energy at a charge of 0 isn't plain r²SCAN's, whose self-interaction tends to spread a carrier. The trapped electron's energy is taken from its orbital, as calculated in the same structure without that carrier.", "At a charge of +1, it has 6 O at 1.91 to 1.99 Å, where Mg had 6 O at 2.05 to 2.16 Å.", "With self-interaction taken out, the study in r²SCAN traps an electron 1.01 eV from the conduction-band bottom, at a charge of 0. Methods can differ by half an eV or more on such a carrier, even on one structure.", "At a charge of −1 the extra electrons spread widely from each of the search's usual starting structures that settled in PBEsol, whose conduction band lies too low. So four distorted starting structures were relaxed again at a k-point where that band lies 0.12 eV higher. None gave a settled structure with those electrons localised in the gap. A DX centre isn't ruled out.", "These further numbers aren't settled. A state at a charge of 0 isn't counted, since a carrier is bound less than in r²SCAN with its self-interaction taken out. If it is counted, then by HSE06's own states, at +1 and 0, (+1/0) lies 0.50 eV below the conduction-band bottom.", "No starting structure put a second electron into the first one's distortion, so a state with two may lie lower than any here, which would deepen its level or add one."]}, "run_times": {"this_property": ["Our DFT code, r²SCAN single point, 2 runs (18 atoms): 19 s (48 k-points) and 27 s (150 k-points) on 4 vCPUs (AMD EPYC).", "Our DFT code, r²SCAN single point with band energies (18 atoms, 48 k-points, bands at 72 k-points): 12 s on 16 vCPUs (AMD EPYC).", "Our DFT code, r²SCAN single point with band energies, 3 runs (18 atoms): from 19 s (48 k-points, bands at 27 k-points) to 22 s (72 k-points, bands at 4 k-points) on 4 vCPUs (AMD EPYC), summing to 63 s.", "Our DFT code, HSE06 single point with band energies (18 atoms, 24 k-points, bands at 6 k-points): 81 s on 16 vCPUs (AMD EPYC).", "Our DFT code, r²SCAN DFPT Γ-point phonons, permittivity and Born charges with their ground state (18 atoms, 48 k-points, further k-points of its own for the field's response): 58 s on 16 vCPUs (AMD EPYC).", "pydefect, finite-size charge corrections, 17 runs: 2 to 4 s each on 4 vCPUs (AMD EPYC), summing to 40 s.", "Its runs, timed or not, include those on the perfect crystal, and the semilocal search for the defect's structures."]}}